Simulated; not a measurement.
{"formula": "Hf5Co4Ru", "space_group": "P4/mmm", "property": "plasma frequency and Fermi velocity", "method": {"name": "r²SCAN", "program": "Our DFT code and BoltzTraP2 26.3.1", "known_error": "In our tests on 28 metals, its plasma frequencies missed the measured ones by 13% in the median and were mostly too high, most of all in the magnets Fe and FeSn, at 1.7 and 2.6 times the measured."}, "notes": ["BoltzTraP2 interpolated the bands from 840 irreducible k-points. The sums over the Fermi surface are at 300 K, without spin–orbit coupling. The plasma frequency is Drude's, unscreened. All electrons are taken to have one mean free path λ, which isn't calculated. Correlations that make electrons heavier are left out.", "These are the figures of the magnetic order that is given, and can change much with that order.", "The remaining notes are on the crystal's structure and ground state.", "r²SCAN puts the magnetic metals Cr, Fe and Co too low in energy beside many of their compounds, so one that has been made can seem unstable, most of all where that element is among its competing phases.", "r²SCAN can give a metal moments that are too large, or that the real one lacks, and can choose the wrong order."], "structure": {"cell": {"a": 3.183, "c": 15.916}, "sites": [["Hf", "1a", 0, 0, 0], ["Hf", "2g", 0, 0, 0.1988], ["Hf", "2g", 0, 0, 0.3972], ["Co", "2h", 0.5, 0.5, 0.0988], ["Co", "2h", 0.5, 0.5, 0.2982], ["Ru", "1d", 0.5, 0.5, 0.5]], "relaxed_in": "r²SCAN", "starting_structure": "a calculated one from the Alexandria database"}, "values": {"plasma_frequency_eV": 3.96, "rms_fermi_velocity_1e5_m_per_s": 5.12, "resistivity_times_mean_free_path_1e-16_ohm_m2": 16.9, "lowest_plasma_frequency_eV": 3.31, "highest_plasma_frequency_eV": 4.25, "resistivity_times_mean_free_path_along_best_axis_1e-16_ohm_m2": 14.9, "resistivity_times_mean_free_path_along_worst_axis_1e-16_ohm_m2": 23.0, "spin_polarisation_of_current_percent": 51}, "ground_state": {"method": "r²SCAN", "program": "our DFT code", "energy_above_hull_meV_per_atom": 8, "magnetic_order": "ferromagnetic"}, "repeats": [{"of": "a sum over the Fermi surface", "report": ["Fermi surface at 300 K, on the structure that our DFT code relaxed, by BoltzTraP2 on VASP's bands in r²SCAN without spin–orbit coupling.", "The plasma frequency is 4.24 eV in the ab plane and 3.31 along c, with a root mean square of 3.96. The root-mean-square velocity is 5.10 × 10⁵ m/s.", "With one mean free path for all electrons, the resistivity times that path is 14.9 × 10⁻¹⁶ Ω m² in the ab plane and 22.9 along c, with a harmonic mean of 16.9.", "The mean plasma frequency is 3.44 eV for the majority spin and 1.96 eV for the minority spin, which add in squares. In this sum the two have 0.29 and 0.08 states per eV and atom, with root-mean-square velocities of 4.99 and 5.50 × 10⁵ m/s. With one relaxation time, the current's spin polarisation is 51%, in favour of the majority spin.", "Each run chooses its own uniform k-mesh, which here has 10,092 points, so part of any difference from another run may be the mesh's."], "run_times": {"this_calculation": ["BoltzTraP2, band interpolation and Boltzmann transport, 4 runs (10 atoms, 14 bands): from 8 s (308 irreducible k-points) to 10 s (840 irreducible k-points) on 4 vCPUs, summing to 38 s."]}}], "notes_on_the_results": {"notes": ["The plasma frequency is 4.25 eV in the ab plane and 3.31 along c, with a root mean square of 3.96.", "The resistivity times λ is 14.9 × 10⁻¹⁶ Ω m² in the ab plane and 23.0 along c, with a harmonic mean of 16.9.", "The mean plasma frequency is 3.44 eV for the majority spin and 1.97 eV for the minority spin, which add in squares. In these sums the two spins have 0.29 and 0.08 states per eV and atom, with root-mean-square velocities of 4.99 and 5.57 × 10⁵ m/s. With one relaxation time, the current's spin polarisation is 51%, in favour of the majority spin."]}, "run_times": {"this_property": ["Our DFT code, r²SCAN single point with band energies, 8 runs (10 atoms, 512 k-points, spin-polarised): from 15 s (bands at 57 k-points) to 76 s (bands at 320 k-points) on 16 vCPUs, summing to 7.2 min.", "BoltzTraP2, band interpolation and Boltzmann transport, 4 runs (10 atoms, 14 bands): from 9 s (144 irreducible k-points) to 11 s (840 irreducible k-points) on 4 vCPUs (AMD EPYC), summing to 40 s.", "Together these used 2.0 vCPU-hours."]}}